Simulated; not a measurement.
{"material": "amorphous SiO₂/largely crystalline HfO₂ with an oxide layer of 75% Sc and 25% Ta", "family": "dipole layers between amorphous silica and largely crystalline hafnia", "design": {"dopant": "Ta", "codopant": "Sc", "share": 75}, "added_cations_1e14_per_cm2": {"Sc": 5.44, "Ta": 1.81}, "method": "Learned potentials made this structure. NEP89 quenched the two films, and PET-MAD relaxed them, and then, with every mass set to 25 u, melted the middle of the stack at 5000 K, held it at 3200 K for 4.5 ps, cooled it to 1400 K in 9 ps and then to 100 K, and relaxed it. r²SCAN at 500 eV (PAW, Γ point, dipole correction) then relaxed it for up to 12 steps, towards 0.12 eV/Å. Atoms tagged 0 stayed where the potentials put them, and those tagged 2 moved as one body. The undoped stacks' and crystalline oxides' values were calculated beforehand in the DFT code, with the same PAW files. A threshold shift is the vacuum step of a blank, which is the same stack with a layer of HfO₂, less this stack's.", "check_against_measurements": "This method missed its check: for six elements, differences between mean shifts were 0.32 V off, where 0.25 was allowed and predicting no change gives 0.44. That supports a large change's direction, and not its size. The other quantities are unchecked. Measured with Sc alone, in other stacks: −0.05 V for a whole film of its oxide, with fixed charge taken out (Adachi et al., ECS Transactions 11(4), 157, 2007).", "limits": "There is no silicon channel, gate metal or fixed charge, and the layer was put at the interface by hand. The potentials have no explicit long-range electrostatics. PET-MAD's energies favour large dipoles more than r²SCAN's do, so it probably exaggerates differences between layers. The slab's free faces can set its gap. The melt's height is fixed by an assumed volume for each oxide, which the added thickness mostly repeats.", "note": "This is one small glass. Its step scatters from glass to glass by 0.6 to 1.2 V, depending on the layer, so only the mean of many is a prediction. A state's shares are as the DFT code divides it among the atoms, and another division would give other shares.", "zero_of_the_shifts": "The blank only adds HfO₂ to HfO₂, which should shift nothing, yet its vacuum step lies 0.26 ± 0.05 V from that of the stack with no layer, for an unknown cause. So the zero of these shifts is unsure by about that much, and those from the blank were mostly more negative than the measured ones. This layer's mean shift is negative from the blank and positive from the stack with no layer, so the calculation doesn't show which way it moves a threshold.", "threshold_shift_of_all_cells_V": {"mean": -0.131, "standard_error": 0.081, "cells": 126, "mean_from_the_stack_with_no_layer": 0.129}, "r2SCAN": {"vacuum_step_hafnia_less_silica_eV": -1.065, "slab_gap_eV": 4.034, "highest_filled_state_shares": {"O": 0.95, "Si": 0.0, "Hf": 0.03, "Sc": 0.01, "Ta": 0.01}, "lowest_empty_state_shares": {"O": 0.36, "Si": 0.0, "Hf": 0.14, "Sc": 0.05, "Ta": 0.45}, "threshold_shift_V": -0.765, "largest_force_left_eV_per_angstrom": 0.06, "dopants": {"Sc": {"effective_coordination_number": 4.59, "oxygen_bond_angstrom": 2.08, "share_of_its_oxygens_on_Si": 0.33, "share_of_its_oxygens_on_Hf": 0.62}, "Ta": {"effective_coordination_number": 5.62, "oxygen_bond_angstrom": 1.971, "share_of_its_oxygens_on_Si": 0.25, "share_of_its_oxygens_on_Hf": 0.58}}, "Si_O_Si_bridges": 43, "oxygens_on_one_Si": 10, "O_O_bonds": 0}, "structure_from_the_learned_potentials": {"cell_angstrom": [10.5, 10.5, 29.0], "elements": "O O Si O O Si O O O O Si Si O Si O O Si Si Si O Si O O O Si Si O O O O Si Si O O O O Si O O O O O Si O Si Si O Si O O O O Si O O O O O O O O Si O Si Si Si O O Si O O O O O Hf O O O O O O Hf Hf Hf Hf O Hf Hf O O O O O O O Hf O Hf O O O O O O Hf O Hf Hf O O Hf O Hf O O O O O Hf Hf Hf O O Hf O O O Hf O O O Hf Hf O O Hf O O O O Hf Hf O O O O O O O Sc O O O Sc Sc O Sc O Ta Sc Sc O O O Ta O", "tags": "1001110011011110011100101001010001101000000101000011000101100111111101012112212121111221111122222121122112221122212211111111222211122122121122221111111111111111111111", "positions_angstrom": [[5.778, 5.313, 13.152], [4.109, 6.675, 7.402], [1.584, 4.051, 7.925], [9.126, 8.777, 12.039], [3.995, 5.138, 10.483], [2.395, 5.287, 10.461], [2.352, 7.379, 5.649], [8.678, 5.124, 7.542], [2.786, 1.149, 10.035], [8.742, 3.73, 9.713], [1.629, 8.667, 6.369], [4.865, 4.177, 13.862], [4.069, 7.664, 13.948], [1.86, 8.306, 9.597], [6.437, 8.785, 12.015], [1.655, 8.47, 7.995], [7.398, 9.168, 8.458], [2.112, 3.571, 12.915], [7.774, 9.546, 11.543], [1.574, 2.097, 12.585], [3.836, 0.393, 6.227], [2.869, 3.189, 7.457], [1.866, 4.926, 11.974], [0.127, 3.354, 7.761], [7.333, 5.785, 13.373], [7.943, 5.652, 6.178], [7.91, 9.407, 5.358], [0.698, 8.98, 10.49], [6.96, 10.434, 7.538], [1.936, 6.738, 10.0], [5.672, 6.67, 7.822], [6.789, 10.482, 5.917], [5.194, 10.15, 5.677], [3.269, 8.951, 10.087], [5.595, 6.12, 16.453], [5.534, 3.272, 6.583], [0.234, 8.867, 12.072], [0.074, 8.82, 5.881], [6.182, 8.06, 8.517], [6.534, 6.389, 6.49], [7.602, 4.289, 5.306], [2.514, 9.981, 5.975], [3.943, 3.288, 6.228], [5.043, 0.446, 10.231], [9.007, 8.393, 6.084], [3.586, 10.379, 10.767], [3.984, 0.674, 7.832], [2.973, 6.073, 6.396], [8.116, 2.613, 7.209], [3.692, 1.853, 5.473], [0.724, 10.202, 12.891], [1.718, 4.194, 9.52], [9.042, 3.619, 8.057], [3.614, 4.779, 5.574], [7.008, 1.477, 5.273], [4.744, 2.95, 9.17], [8.846, 6.849, 5.531], [8.097, 5.529, 11.916], [7.819, 0.47, 12.316], [8.65, 8.45, 7.682], [5.913, 5.393, 8.79], [4.186, 1.456, 9.217], [8.175, 3.006, 12.338], [7.938, 4.051, 11.135], [2.03, 0.609, 13.158], [5.237, 4.35, 9.815], [7.227, 7.21, 14.227], [6.354, 3.904, 10.845], [7.038, 2.917, 6.043], [7.829, 9.657, 9.916], [1.665, 5.462, 7.147], [2.644, 0.735, 14.637], [0.5, 5.945, 23.721], [4.112, 2.484, 16.445], [2.761, 4.312, 19.543], [8.14, 7.686, 21.712], [5.42, 0.691, 21.907], [1.945, 4.766, 17.697], [8.184, 2.434, 23.667], [1.522, 5.909, 19.861], [0.494, 2.445, 23.726], [2.614, 0.625, 19.578], [3.999, 7.232, 15.925], [0.132, 6.002, 18.16], [2.633, 7.645, 19.627], [0.493, 9.448, 23.727], [6.892, 4.186, 23.294], [7.964, 7.73, 19.612], [6.592, 7.705, 18.084], [3.863, 4.924, 14.923], [6.027, 0.323, 14.326], [4.087, 5.999, 20.051], [8.14, 4.184, 21.709], [8.184, 9.431, 23.672], [5.419, 4.191, 21.904], [1.642, 7.696, 23.298], [0.17, 0.693, 21.91], [5.109, 2.248, 18.251], [2.89, 7.702, 21.711], [4.055, 2.311, 19.987], [9.26, 2.324, 20.062], [8.14, 0.683, 21.714], [5.419, 7.694, 21.906], [4.546, 4.278, 18.341], [0.07, 9.373, 18.505], [0.167, 7.696, 21.911], [4.304, 2.442, 22.193], [6.89, 7.686, 23.297], [4.056, 7.486, 18.081], [4.813, 9.153, 16.158], [1.64, 0.696, 23.301], [8.189, 5.93, 23.667], [9.555, 2.44, 22.195], [9.301, 9.39, 20.076], [5.743, 2.439, 23.721], [2.936, 9.447, 23.671], [3.926, 0.494, 18.029], [2.121, 6.798, 15.598], [8.143, 4.239, 19.57], [5.325, 9.396, 18.321], [0.049, 2.194, 18.223], [1.616, 2.538, 19.482], [1.284, 7.77, 18.072], [7.836, 0.771, 19.519], [2.891, 4.194, 21.708], [2.941, 5.946, 23.662], [2.938, 2.449, 23.67], [9.557, 5.94, 22.195], [0.572, 2.826, 16.394], [1.244, 0.472, 18.036], [1.344, 4.146, 14.251], [9.553, 9.443, 22.198], [6.889, 0.686, 23.298], [6.737, 5.965, 19.978], [5.747, 5.94, 23.718], [4.308, 5.943, 22.189], [9.32, 6.051, 19.967], [0.169, 4.191, 21.91], [4.052, 9.378, 19.988], [9.254, 7.736, 17.98], [1.645, 4.193, 23.296], [4.303, 9.443, 22.197], [5.742, 9.439, 23.725], [2.89, 0.7, 21.715], [6.39, 0.644, 17.902], [9.764, 5.564, 16.324], [9.229, 0.579, 18.078], [3.291, 10.419, 12.337], [6.789, 9.502, 19.795], [5.818, 8.745, 13.819], [7.257, 4.977, 17.813], [1.5, 9.403, 19.984], [8.633, 2.107, 14.862], [9.842, 3.845, 15.154], [2.502, 3.765, 16.079], [5.891, 2.966, 14.205], [2.226, 6.566, 13.707], [6.827, 2.633, 19.372], [5.543, 5.963, 18.454], [4.361, 0.64, 15.563], [7.791, 6.17, 16.182], [8.075, 4.91, 14.548], [3.732, 3.439, 12.921], [0.91, 7.604, 12.789], [7.335, 1.777, 13.635], [9.784, 4.095, 18.42]]}, "structure_after_r2SCAN": {"cell_angstrom": [10.5, 10.5, 29.0], "elements": "O O Si O O Si O O O O Si Si O Si O O Si Si Si O Si O O O Si Si O O O O Si Si O O O O Si O O O O O Si O Si Si O Si O O O O Si O O O O O O O O Si O Si Si Si O O Si O O O O O Hf O O O O O O Hf Hf Hf Hf O Hf Hf O O O O O O O Hf O Hf O O O O O O Hf O Hf Hf O O Hf O Hf O O O O O Hf Hf Hf O O Hf O O O Hf O O O Hf Hf O O Hf O O O O Hf Hf O O O O O O O Sc O O O Sc Sc O Sc O Ta Sc Sc O O O Ta O", "tags": "1001110011011110011100101001010001101000000101000011000101100111111101012112212121111221111122222121122112221122212211111111222211122122121122221111111111111111111111", "positions_angstrom": [[6.058, 5.062, 13.252], [4.109, 6.675, 7.402], [1.584, 4.051, 7.925], [9.325, 8.535, 11.946], [4.031, 5.133, 10.488], [2.432, 5.269, 10.459], [2.352, 7.379, 5.649], [8.678, 5.124, 7.542], [2.84, 1.07, 10.043], [8.767, 3.627, 9.69], [1.629, 8.667, 6.369], [5.085, 3.91, 13.818], [4.381, 7.264, 13.852], [1.96, 8.285, 9.574], [6.653, 8.448, 11.998], [1.655, 8.47, 7.995], [7.398, 9.168, 8.458], [2.294, 3.45, 12.836], [7.936, 9.271, 11.515], [1.754, 1.989, 12.442], [3.836, 0.393, 6.227], [2.869, 3.189, 7.457], [1.956, 4.849, 11.984], [0.127, 3.354, 7.761], [7.629, 5.493, 13.429], [7.943, 5.652, 6.178], [7.91, 9.407, 5.358], [0.89, 9.044, 10.509], [6.96, 10.434, 7.538], [1.973, 6.72, 10.002], [5.672, 6.67, 7.822], [6.789, 10.482, 5.917], [5.194, 10.15, 5.677], [3.414, 8.883, 9.986], [6.046, 5.525, 16.334], [5.534, 3.272, 6.583], [0.406, 8.82, 12.065], [0.074, 8.82, 5.881], [6.182, 8.06, 8.517], [6.534, 6.389, 6.49], [7.602, 4.289, 5.306], [2.514, 9.981, 5.975], [3.943, 3.288, 6.228], [5.112, 0.426, 10.215], [9.007, 8.393, 6.084], [3.67, 10.297, 10.726], [3.984, 0.674, 7.832], [2.973, 6.073, 6.396], [8.116, 2.613, 7.209], [3.692, 1.853, 5.473], [0.792, 10.159, 12.941], [1.743, 4.185, 9.52], [9.042, 3.619, 8.057], [3.614, 4.779, 5.574], [7.008, 1.477, 5.273], [4.745, 2.941, 9.184], [8.846, 6.849, 5.531], [8.317, 5.274, 11.939], [8.008, 0.148, 12.356], [8.65, 8.45, 7.682], [5.913, 5.393, 8.79], [4.222, 1.434, 9.225], [8.151, 2.709, 12.23], [7.986, 3.868, 11.123], [2.146, 0.533, 13.117], [5.27, 4.34, 9.82], [7.576, 6.919, 14.261], [6.399, 3.892, 10.83], [7.038, 2.917, 6.043], [7.888, 9.582, 9.918], [1.665, 5.462, 7.147], [2.815, 0.742, 14.577], [1.009, 5.322, 23.568], [4.498, 1.923, 16.381], [3.248, 3.694, 19.379], [8.65, 7.063, 21.56], [5.929, 0.067, 21.755], [2.415, 4.128, 17.531], [8.694, 1.811, 23.514], [2.028, 5.271, 19.731], [1.004, 1.822, 23.573], [3.107, 0.007, 19.421], [4.386, 6.632, 15.798], [0.61, 5.388, 18.052], [3.118, 7.034, 19.498], [1.002, 8.824, 23.575], [7.402, 3.562, 23.141], [8.442, 7.124, 19.473], [7.099, 7.11, 17.896], [4.119, 4.518, 14.984], [6.18, -0.006, 14.314], [4.577, 5.405, 19.898], [8.65, 3.56, 21.556], [8.694, 8.808, 23.52], [5.929, 3.567, 21.751], [2.152, 7.073, 23.146], [0.679, 0.07, 21.757], [5.606, 1.64, 18.114], [3.399, 7.078, 21.559], [4.566, 1.649, 19.834], [9.755, 1.69, 19.912], [8.649, 0.059, 21.561], [5.929, 7.07, 21.753], [5.07, 3.656, 18.248], [0.555, 8.765, 18.358], [0.677, 7.072, 21.759], [4.814, 1.818, 22.04], [7.4, 7.063, 23.144], [4.523, 6.88, 17.934], [5.248, 8.576, 16.01], [2.15, 0.072, 23.149], [8.699, 5.307, 23.514], [10.065, 1.817, 22.043], [9.797, 8.769, 19.927], [6.253, 1.816, 23.568], [3.445, 8.824, 23.519], [4.395, -0.125, 17.825], [2.454, 6.588, 15.509], [8.612, 3.643, 19.422], [5.818, 8.788, 18.152], [0.505, 1.575, 18.097], [2.116, 1.921, 19.319], [1.743, 7.141, 17.996], [8.322, 0.149, 19.384], [3.4, 3.57, 21.555], [3.45, 5.322, 23.51], [3.447, 1.825, 23.517], [10.067, 5.316, 22.042], [0.882, 2.243, 16.247], [1.727, -0.134, 17.875], [1.585, 3.839, 14.244], [10.063, 8.819, 22.046], [7.398, 0.062, 23.146], [7.214, 5.386, 19.836], [6.256, 5.316, 23.565], [4.817, 5.319, 22.037], [9.818, 5.454, 19.823], [0.679, 3.567, 21.757], [4.546, 8.774, 19.82], [9.701, 7.133, 17.816], [2.154, 3.57, 23.144], [4.812, 8.82, 22.044], [6.252, 8.815, 23.572], [3.4, 0.076, 21.562], [6.876, 0.026, 17.8], [10.19, 5.05, 16.258], [9.7, -0.044, 17.935], [3.348, 10.251, 12.295], [7.272, 8.87, 19.652], [6.123, 8.383, 13.853], [7.758, 4.422, 17.689], [1.988, 8.81, 19.836], [8.796, 1.784, 14.808], [10.135, 3.407, 15.112], [2.798, 3.05, 15.901], [6.013, 2.63, 14.097], [2.453, 6.483, 13.623], [7.329, 2.034, 19.218], [6.003, 5.355, 18.303], [4.524, 0.121, 15.528], [8.247, 5.825, 16.22], [8.423, 4.586, 14.522], [3.916, 3.38, 12.78], [1.175, 7.602, 12.759], [7.478, 1.47, 13.599], [10.264, 3.485, 18.31]]}, "run_times": ["melt and quench of 2 cells with the learned potential PET-MAD, 64 runs (166 atoms): 2,144 to 5,477 s each on 4 vCPUs (AMD EPYC, Intel Xeon).", "r²SCAN relaxation, 127 runs (166 atoms): 121 to 1,001 s each on 16 vCPUs (AMD EPYC, Intel Xeon).", "HSE06 single point, 4 runs (166 atoms): 422 to 528 s each on 16 vCPUs (AMD EPYC)."]}